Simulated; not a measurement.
{"formula": "Mn3CuN", "space_group": "Pm-3m", "property": "Bader charges", "method": {"name": "r²SCAN, with Bader's analysis of the density", "program": "our DFT code", "known_error": "In our tests on over 100 crystals, our DFT code's and VASP's mean charges of an element differed by 0.01 e in the median, and by about 0.3 e at most, in perchlorates, where our DFT code's match a calculation with all the electrons."}, "notes": ["A Bader charge is not an oxidation state: in a salt it's usually smaller, and in an alloy it also counts how the atoms share the space.", "Our own script averages the atoms' charges, and gives any maximum of the density on a bond between two like atoms of a non-metal or metalloid to those atoms.", "Electrons between the atoms, as in an electride, count as an atom's unless the density has a maximum there.", "The remaining notes are on the crystal's structure and ground state.", "r²SCAN can give a metal moments that are too large, or that the real one lacks, and can choose the wrong order.", "r²SCAN's large moments on Mn made several metals' volumes over 5% too large in our tests."], "caution": "The crystal's structure or ground state is in some doubt; see the notes after the results.", "structure": {"cell": {"a": 3.936}, "sites": [["Mn", "3c", 0, 0.5, 0.5], ["Cu", "1a", 0, 0, 0], ["N", "1b", 0.5, 0.5, 0.5]], "relaxed_in": "r²SCAN", "starting_structure": "a calculated one from the Materials Project"}, "values": {"mean_charges_e": {"Mn": 0.79, "Cu": -0.69, "N": -1.68}, "mean_basin_volumes_Å3": {"Mn": 11.6, "Cu": 16.7, "N": 9.6}}, "ground_state": {"method": "r²SCAN", "program": "our DFT code", "energy_above_hull_meV_per_atom": 24, "magnetic_order": "ferromagnetic", "kind_of_order_is_decided_in_this_method": false}, "notes_on_the_results": {"notes": ["The remaining notes are on the crystal's structure and ground state.", "Learned potentials relaxed some other structures of this formula and put them higher, and DFT didn't calculate them, so one may still be lower.", "The magnetic order is undecided, since the lowest states are too close to rank with confidence."]}, "run_times": {"this_property": ["Our DFT code, r²SCAN single point with Bader charges (5 atoms, 2,048 k-points, spin-polarised): 13 s on 4 vCPUs (AMD EPYC)."]}}